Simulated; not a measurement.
{"formula": "Mg6In8Ga", "space_group": "R-3", "property": "relaxed structure and formation energy", "method": {"name": "r²SCAN", "program": "dft", "known_error": "On alloys and other crystals with few anions or none in our tests, it missed measured formation enthalpies by 0.05 eV per atom and volumes by 1.5% on average. Its competing phases and elements may have used any of our builds. Put on one zero, their energies agreed within 0.13 meV per atom in nine of ten, but about one magnetic run in fifty ended in another state."}, "notes": ["The hull is built from a list of measured and predicted phases of these elements, in the same method. Most of those were relaxed by a learned potential and then loosely by DFT, which in a few left the potential's cell as it was.", "The states at the Fermi level are averaged over about 0.1 eV.", "A label such as In1 counts that element's sites, in the structure's order.", "The formation energy is relative to hcp Mg, tetragonal In and α-Ga.", "Our list of phases has no other structure of this formula, so none was compared."], "caution": "Some of these results are doubtful; see the notes after them.", "structure": {"cell": {"a": 8.334, "c": 18.38}, "sites": [["Mg", "18f", 0.0175, 0.328, 0.7125], ["In", "6c", 0, 0, 0.3606], ["In", "18f", 0.0099, 0.6752, 0.1242], ["Ga", "3a", 0, 0, 0]], "relaxed_in": "r²SCAN", "before_relaxation": {"source": "a calculated one from the Alexandria database", "space_group": "R-3", "cell": {"a": 7.97, "c": 20.222}, "sites": [["Mg", "18f", 0.0144, 0.2627, 0.7118], ["In", "6c", 0, 0, 0.3961], ["In", "18f", 0.0401, 0.7685, 0.1277], ["Ga", "3a", 0, 0, 0]]}}, "values": {"formation_energy_eV_per_atom": -0.057, "energy_above_hull_meV_per_atom": 69, "cohesive_energy_eV_per_atom": 2.21, "band_gap_eV": 0.0, "states_at_fermi_level_per_eV_per_atom": 0.36, "unenhanced_sommerfeld_coefficient_mJ_per_K2_per_mol_of_atoms": 0.84, "density_g_per_cm3": 5.11, "volume_Å3_per_atom": 24.57, "magnetic_order": "none", "dimensions_of_bonding": 3, "is_polar": false, "nearest_neighbours_Å": {"Mg–Ga": 2.86, "Mg–In": 2.97}, "neighbours": {"Mg": "1 Ga at 2.86 Å, 7 In at 2.97 to 3.21 Å and 3 Mg (2 at 3.21 and 1 at 3.35 Å)", "In1": "6 Mg (3 at 2.97 and 3 at 2.98 Å) and 3 In at 3.26 Å", "In2": "5 Mg at 3.01 to 3.21 Å and 4 In (2 at 3.15, 1 at 3.26 and 1 at 3.27 Å)", "Ga": "6 Mg at 2.86 Å"}, "shortest_distances_of_other_pairs_Å": {"In–Ga": 3.57}, "lowest_mixture_of_other_formulas": [{"formula": "Mg3In4", "space_group": "Cmmm", "share_of_atoms": 0.733, "formation_energy_eV_per_atom": -0.123, "structure_is_by_analogy": true}, {"formula": "MgInGa", "space_group": "F-43m", "share_of_atoms": 0.2, "formation_energy_eV_per_atom": -0.144, "structure_is_from": "Alexandria"}, {"formula": "Mg2In5", "space_group": "P4/mbm", "share_of_atoms": 0.067, "formation_energy_eV_per_atom": -0.096, "structure_is_by_analogy": true}], "energy_above_that_mixture_meV_per_atom": 69}, "notes_on_the_results": {"notes": ["DFT reaches this structure both by itself and after a learned potential has taken the relaxation's first steps. No distortion of lower symmetry was looked for, except any that an order of spins or orbitals brings, so the crystal may be unstable against one.", "The crystal's relaxation moved far from the starting structure.", "No moments survive from a start with parallel spins."]}, "run_times": {"relaxation_and_ground_state": ["The learned potential PET-MAD, first guess at the structure, which DFT may not use (15 atoms): 14 s on 4 vCPUs (Intel Xeon).", "r²SCAN single point, 4 runs (15 atoms): from 16 s (98 k-points, light settings) to 40 s (3×3×3 k-mesh, spin-polarised) on 4 vCPUs (Intel Xeon), summing to 1.9 min.", "r²SCAN single point, 3 runs (15 atoms): from 7 s (98 k-points, spin-polarised, light settings) to 18 s (324 k-points) on 16 vCPUs (Intel Xeon), summing to 35 s.", "r²SCAN relaxation, 6 runs (15 atoms): from 5 s (50 k-points, 2 steps) to 62 s (324 k-points, 10 steps) on 16 vCPUs (Intel Xeon), summing to 2.1 min.", "r²SCAN single point with band energies (15 atoms, 5×5×5 k-mesh, bands at 112 k-points): 29 s on 16 vCPUs (Intel Xeon).", "Together these used 60 vCPU-minutes."]}}